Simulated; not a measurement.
{"material": "PdSb on GaAs(001)", "family": "metallic compounds on III–V and II–VI semiconductors", "design": {"semiconductor": "GaAs", "face": "(001)", "contact": "PdSb"}, "name": "PdSb on GaAs(001)", "semiconductor": "GaAs", "semiconductor_face": "(001)", "contact": "PdSb", "contact_structure": "relaxed from COD 1538673", "contact_space_group": "P6_3/mmc", "spin": "none, so any magnetic order is left out", "terminating_element": null, "segregated_element": null, "method": "Periodic cells of alternating semiconductor and contact, each with two interfaces and its own orientation of the contact, which takes the strain. The learned potential PET-MAD chose each cell's endings and arrangement. Our DFT code then relaxed all but the semiconductor's middle in r²SCAN (PAW, 480 eV). A barrier joins r²SCAN's Fermi level to the bulk's HSE06 band edges through the electrostatic potential in that middle, with spin–orbit coupling in the valence edge. It and the interface energy are means of the cell's two interfaces. The interface energy is against the bulk semiconductor and the strained contact, whose strain energy is the learned potential's, at the chemical potentials given, which are in the middle of any range that is left free, and against the pure element for any added atoms. That with no reservoir has each cell at the potentials that favour it least, of those that the two crystals allow. A relaxation has settled once its forces are under 0.12 eV/Å and the next step promises under 0.03 eV, or once they are under 0.35 eV/Å and two steps have gained under 0.03 eV.", "check_against_measurements": {"summary": "This method failed its comparison with measurements on such contacts. Against 47 published barriers of cleanly laid contacts on III–V crystals, nearly all pure metals and two on an antimony-covered face, it was 0.30 eV off (root mean square), and 0.19 eV too low on average. The difference between two contacts on one crystal was 0.22 eV off, which is worse than the 0.17 eV of predicting none, though the difference between two semiconductors under one metal did beat that. These compounds, the ordered alloys and interface energies are unchecked. So these values are this method's, and aren't known to be a real contact's.", "properties": {}}, "notes": ["arsenic's chemical potential is against its layers as r²SCAN relaxed them, which lie much further apart than in grey arsenic", "every interface is clean and at 0 K; the search lets the outer 3 to 4 Å of each crystal mix, which for a reactive metal can take up most or all of the contact, as that may be only 11 Å thick", "the search is short and can miss the lowest arrangement, and the barriers have no image lowering or band bending", "the k-mesh is shifted to leave out the zone's centre, so states at a band's very edge aren't sampled; a negative barrier means that the Fermi level lies in the band, and its size is rough", "VASP supplied the band edges' small steps from the k-mesh to the true extrema, and the spin–orbit shift"], "electron_barrier_eV": 0.78, "hole_barrier_eV": 0.45, "hse06_band_gap_eV": 1.23, "interface_energy_J_per_m2": 0.74, "interface_energy_with_no_reservoir_J_per_m2": 1.16, "values_are": "means over the cells", "cells_without_a_result": 0, "barrier_standard_error_eV": 0.07, "barrier_standard_error_is": "from the 0.14 eV by which such a contact's cells usually scatter", "chemical_potentials_against_the_elements_eV": {"Ga": -0.45, "As": -0.45, "Pd": -0.44, "Sb": -0.44}, "cells": [{"contact_face": "(10-10)", "contact_strains_percent": [3.5, 0.5], "area_angstrom2": 96.5, "formula": "As42Ga49Pd42Sb32", "electron_barrier_eV": 0.71, "hole_barrier_eV": 0.52, "interface_energy_J_per_m2": 0.72, "k_mesh": [6, 2, 1], "largest_force_eV_per_angstrom": 0.087, "relaxation_settled": true, "thickest_mixed_layer_angstrom": 0.9, "contact_atoms": 74, "contact_atoms_over_3.6_angstrom_from_the_semiconductors": 45, "structure_from_the_learned_potential": {"lattice_angstrom": [[4.01, 4.01, 0.0], [-12.029, 12.029, 0.0], [-5.682, 1.866, 36.824]], "species": ["Sb", "Sb", "Sb", "Sb", "Sb", "Sb", "Sb", "Sb", "Pd", "Pd", "Pd", "Pd", "Pd", "Pd", "Pd", "Pd", "Ga", "Ga", "Ga", "Ga", "Ga", "Ga", "Ga", "As", "As", "As", "As", "As", "As", "Ga", "Ga", "Ga", "Ga", "Ga", "Ga", "As", "As", "As", "As", "As", "As", "Ga", "Ga", "Ga", "Ga", "Ga", "Ga", "As", "As", "As", "As", "As", "As", "Ga", "Ga", "Ga", "Ga", "Ga", "Ga", "As", "As", "As", "As", "As", "As", "Ga", "Ga", "Ga", "Ga", "Ga", "Ga", "As", "As", "As", "As", "As", "As", "Ga", "Ga", "Ga", "Ga", "Ga", "Ga", "As", "As", "As", "As", "As", "As", "Ga", "Ga", "Ga", "Ga", "Ga", "Ga", "As", "As", "As", "As", "As", "As", "Ga", "Ga", "Ga", "Pd", "Ga", "Ga", "Ga", "Pd", "Pd", "Pd", "Pd", "Pd", "Pd", "Pd", "Pd", "Pd", "Sb", "Sb", "Sb", "Sb", "Sb", "Sb", "Sb", "Sb", "Pd", "Pd", "Pd", "Pd", "Pd", "Pd", "Pd", "Pd", "Sb", "Sb", "Sb", "Sb", "Sb", "Sb", "Sb", "Sb", "Pd", "Pd", "Pd", "Pd", "Pd", "Pd", "Pd", "Pd", "Sb", "Sb", "Sb", "Sb", "Sb", "Sb", "Sb", "Sb", "Pd", "Pd", "Pd", "Pd", "Pd", "Pd", "Pd", "Pd"], "cartesian_positions_angstrom": [[0.192, 3.897, -13.846], [-5.928, 9.787, -13.761], [-8.995, 12.747, -13.701], [-2.654, 7.022, -13.722], [-6.329, 6.396, -12.528], [-9.287, 9.401, -12.418], [3.624, 4.283, -12.414], [-3.261, 3.496, -12.44], [-4.78, 10.846, -11.606], [-0.622, 2.733, -11.527], [-7.852, 13.868, -11.493], [0.959, 5.055, -11.516], [-3.876, 5.973, -11.498], [-6.809, 8.934, -11.301], [-9.73, 11.837, -11.15], [-1.829, 7.873, -11.164], [-4.327, 8.426, -10.983], [-7.174, 11.418, -10.794], [-1.458, 5.331, -10.656], [1.754, 2.381, -10.58], [-1.883, 1.99, -9.52], [-5.44, 5.849, -9.509], [-6.464, 14.136, -9.431], [-6.06, 8.08, -8.753], [-10.053, 12.332, -8.525], [-6.066, 11.953, -8.526], [-1.93, 7.686, -8.542], [2.005, 3.85, -8.482], [-1.964, 4.131, -8.466], [-4.028, 8.054, -7.219], [-7.986, 7.994, -7.142], [-8.053, 12.024, -7.079], [4.004, 3.987, -7.058], [-3.996, 4.038, -7.053], [0.022, 4.006, -7.046], [-8.03, 10.002, -5.698], [-8.013, 14.017, -5.647], [-4.025, 6.07, -5.694], [-4.002, 10.005, -5.715], [-0.007, 1.993, -5.653], [0.021, 6.024, -5.655], [-6.015, 6.015, -4.253], [-6.015, 10.024, -4.253], [-2.005, 2.005, -4.253], [-2.005, 6.015, -4.253], [-10.024, 10.024, -4.253], [-10.024, 14.034, -4.253], [-6.015, 8.019, -2.835], [-6.015, 12.029, -2.835], [-2.005, 4.01, -2.835], [-2.005, 8.019, -2.835], [-10.024, 12.029, -2.835], [2.005, 4.01, -2.835], [-4.01, 4.01, -1.418], [-4.01, 8.019, -1.418], [0.0, 0.0, -1.418], [0.0, 4.01, -1.418], [-8.019, 8.019, -1.418], [-8.019, 12.029, -1.418], [-4.01, 6.015, 0.0], [-4.01, 10.024, 0.0], [0.0, 2.005, 0.0], [0.0, 6.015, 0.0], [-8.019, 10.024, 0.0], [-8.019, 14.034, 0.0], [-2.005, 2.005, 1.418], [-2.005, 6.015, 1.418], [-10.024, 10.024, 1.418], [2.005, 2.005, 1.418], [-6.015, 6.015, 1.418], [-6.015, 10.024, 1.418], [-2.005, 4.01, 2.835], [-2.005, 8.019, 2.835], [-10.024, 12.029, 2.835], [2.005, 4.01, 2.835], [-6.015, 8.019, 2.835], [-6.015, 12.029, 2.835], [0.0, 0.0, 4.253], [0.0, 4.01, 4.253], [-8.019, 8.019, 4.253], [-8.019, 12.029, 4.253], [-4.01, 4.01, 4.253], [-4.01, 8.019, 4.253], [-0.028, 1.993, 5.69], [-0.043, 6.012, 5.703], [-8.006, 10.025, 5.665], [-7.993, 14.035, 5.664], [-3.961, 6.008, 5.682], [-4.009, 10.038, 5.659], [-5.993, 6.009, 7.016], [-10.014, 14.02, 7.048], [-5.998, 10.094, 7.078], [-5.988, 14.019, 7.096], [-2.055, 2.033, 7.123], [-2.012, 5.958, 7.212], [-5.994, 8.041, 8.422], [1.894, 3.969, 8.479], [-2.018, 8.081, 8.526], [-9.826, 12.034, 8.509], [-6.181, 12.052, 8.594], [-2.135, 3.933, 8.688], [-7.987, 15.82, 9.516], [-8.01, 8.459, 9.652], [-4.106, 8.26, 9.937], [-0.143, 7.994, 10.046], [-8.254, 12.178, 10.578], [0.98, 3.27, 10.734], [-1.817, 6.215, 10.923], [-1.499, 3.72, 11.14], [-5.853, 11.929, 11.266], [-10.706, 12.848, 11.431], [-8.568, 14.622, 11.591], [0.532, 5.598, 11.7], [-7.691, 9.819, 11.66], [-2.279, 8.648, 11.706], [-4.206, 6.518, 11.764], [-4.911, 9.298, 12.151], [-6.907, 7.253, 12.43], [-1.024, 1.23, 12.556], [-10.108, 10.308, 12.542], [-3.839, 4.07, 12.756], [-0.617, 4.534, 13.825], [-6.408, 10.965, 13.774], [-9.598, 13.676, 13.889], [-3.397, 7.757, 13.99], [-0.039, 2.143, 14.985], [-3.014, 5.194, 15.073], [-5.946, 8.277, 14.9], [-8.985, 11.214, 14.906], [1.962, 4.166, 14.96], [-0.933, 7.103, 15.07], [-3.959, 10.325, 14.906], [-7.054, 13.326, 14.991], [-11.546, 11.726, 16.109], [-2.51, 2.618, 16.173], [-5.506, 5.74, 16.104], [-8.437, 8.796, 16.052], [0.996, 3.21, 17.356], [-2.004, 6.197, 17.419], [-4.991, 9.249, 17.296], [-8.03, 12.228, 17.319], [-1.522, 3.678, 18.487], [-4.512, 6.742, 18.489], [-7.479, 9.754, 18.49], [-10.536, 12.726, 18.456], [0.487, 5.68, 18.572], [-2.509, 8.749, 18.456], [-5.483, 11.767, 18.354], [-8.53, 14.728, 18.493], [-0.99, 1.197, 19.63], [-4.035, 4.202, 19.62], [-7.005, 7.261, 19.576], [-10.01, 10.223, 19.567], [-0.554, 4.654, 20.888], [-3.486, 7.748, 20.843], [-6.448, 10.792, 20.798], [-9.56, 13.717, 20.838], [-3.018, 5.18, 21.968], [-5.934, 8.287, 21.975], [-9.012, 11.271, 21.931], [-0.059, 2.175, 22.038], [-1.059, 7.209, 22.029], [-3.975, 10.315, 21.933], [-6.949, 13.233, 21.939], [1.958, 4.167, 21.958]]}, "structure_relaxed_in_r2scan": {"lattice_angstrom": [[4.01, 4.01, 0.0], [-12.029, 12.029, 0.0], [-5.699, 1.859, 36.751]], "species": ["Sb", "Sb", "Sb", "Sb", "Sb", "Sb", "Sb", "Sb", "Pd", "Pd", "Pd", "Pd", "Pd", "Pd", "Pd", "Pd", "Ga", "Ga", "Ga", "Ga", "Ga", "Ga", "Ga", "As", "As", "As", "As", "As", "As", "Ga", "Ga", "Ga", "Ga", "Ga", "Ga", "As", "As", "As", "As", "As", "As", "Ga", "Ga", "Ga", "Ga", "Ga", "Ga", "As", "As", "As", "As", "As", "As", "Ga", "Ga", "Ga", "Ga", "Ga", "Ga", "As", "As", "As", "As", "As", "As", "Ga", "Ga", "Ga", "Ga", "Ga", "Ga", "As", "As", "As", "As", "As", "As", "Ga", "Ga", "Ga", "Ga", "Ga", "Ga", "As", "As", "As", "As", "As", "As", "Ga", "Ga", "Ga", "Ga", "Ga", "Ga", "As", "As", "As", "As", "As", "As", "Ga", "Ga", "Ga", "Pd", "Ga", "Ga", "Ga", "Pd", "Pd", "Pd", "Pd", "Pd", "Pd", "Pd", "Pd", "Pd", "Sb", "Sb", "Sb", "Sb", "Sb", "Sb", "Sb", "Sb", "Pd", "Pd", "Pd", "Pd", "Pd", "Pd", "Pd", "Pd", "Sb", "Sb", "Sb", "Sb", "Sb", "Sb", "Sb", "Sb", "Pd", "Pd", "Pd", "Pd", "Pd", "Pd", "Pd", "Pd", "Sb", "Sb", "Sb", "Sb", "Sb", "Sb", "Sb", "Sb", "Pd", "Pd", "Pd", "Pd", "Pd", "Pd", "Pd", "Pd"], "cartesian_positions_angstrom": [[0.211, 3.907, -13.849], [-5.922, 9.776, -13.806], [-8.992, 12.758, -13.717], [-2.654, 7.029, -13.733], [-6.337, 6.398, -12.556], [-9.31, 9.383, -12.442], [3.586, 4.275, -12.429], [-3.24, 3.515, -12.433], [-4.777, 10.831, -11.658], [-0.592, 2.72, -11.544], [-7.872, 13.889, -11.512], [0.917, 5.082, -11.505], [-3.897, 5.975, -11.529], [-6.841, 8.931, -11.36], [-9.673, 11.785, -11.178], [-1.848, 7.872, -11.174], [-4.36, 8.427, -10.954], [-7.136, 11.421, -10.802], [-1.472, 5.323, -10.619], [1.741, 2.326, -10.493], [-1.864, 1.999, -9.548], [-5.459, 5.849, -9.516], [-6.492, 14.138, -9.446], [-6.047, 8.067, -8.727], [-10.056, 12.316, -8.509], [-6.064, 11.969, -8.516], [-1.923, 7.697, -8.52], [2.012, 3.872, -8.468], [-1.972, 4.122, -8.446], [-4.022, 8.052, -7.202], [-7.989, 7.994, -7.136], [-8.046, 12.031, -7.074], [4.006, 3.996, -7.055], [-3.996, 4.045, -7.044], [0.023, 4.016, -7.047], [-8.028, 10.001, -5.693], [-8.015, 14.024, -5.641], [-4.021, 6.071, -5.677], [-4.005, 10.014, -5.701], [-0.006, 2.001, -5.647], [0.019, 6.03, -5.648], [-6.015, 6.015, -4.253], [-6.015, 10.024, -4.253], [-2.005, 2.005, -4.253], [-2.005, 6.015, -4.253], [-10.024, 10.024, -4.253], [-10.024, 14.034, -4.253], [-6.015, 8.019, -2.835], [-6.015, 12.029, -2.835], [-2.005, 4.01, -2.835], [-2.005, 8.019, -2.835], [-10.024, 12.029, -2.835], [2.005, 4.01, -2.835], [-4.01, 4.01, -1.418], [-4.01, 8.019, -1.418], [0.0, 0.0, -1.418], [0.0, 4.01, -1.418], [-8.019, 8.019, -1.418], [-8.019, 12.029, -1.418], [-4.01, 6.015, 0.0], [-4.01, 10.024, 0.0], [0.0, 2.005, 0.0], [0.0, 6.015, 0.0], [-8.019, 10.024, 0.0], [-8.019, 14.034, 0.0], [-2.005, 2.005, 1.418], [-2.005, 6.015, 1.418], [-10.024, 10.024, 1.418], [2.005, 2.005, 1.418], [-6.015, 6.015, 1.418], [-6.015, 10.024, 1.418], [-2.005, 4.01, 2.835], [-2.005, 8.019, 2.835], [-10.024, 12.029, 2.835], [2.005, 4.01, 2.835], [-6.015, 8.019, 2.835], [-6.015, 12.029, 2.835], [0.0, 0.0, 4.253], [0.0, 4.01, 4.253], [-8.019, 8.019, 4.253], [-8.019, 12.029, 4.253], [-4.01, 4.01, 4.253], [-4.01, 8.019, 4.253], [-0.022, 1.999, 5.689], [-0.04, 6.014, 5.698], [-8.004, 10.021, 5.655], [-7.991, 14.035, 5.655], [-3.969, 6.01, 5.67], [-4.016, 10.034, 5.656], [-5.995, 6.007, 7.007], [-10.0, 14.033, 7.055], [-6.006, 10.089, 7.085], [-5.985, 14.001, 7.091], [-2.048, 2.031, 7.122], [-2.024, 5.956, 7.214], [-6.012, 8.032, 8.413], [1.945, 3.985, 8.484], [-2.039, 8.09, 8.505], [-9.823, 12.015, 8.464], [-6.161, 12.047, 8.584], [-2.142, 3.929, 8.689], [-7.947, 15.826, 9.562], [-8.018, 8.451, 9.691], [-4.12, 8.249, 9.93], [-0.159, 7.992, 10.049], [-8.285, 12.165, 10.503], [0.987, 3.302, 10.74], [-1.807, 6.189, 10.944], [-1.538, 3.71, 11.168], [-5.908, 11.981, 11.304], [-10.708, 12.877, 11.5], [-8.538, 14.595, 11.612], [0.517, 5.594, 11.79], [-7.71, 9.828, 11.703], [-2.266, 8.642, 11.705], [-4.202, 6.548, 11.782], [-4.876, 9.367, 12.131], [-6.881, 7.259, 12.428], [-1.03, 1.196, 12.602], [-10.113, 10.336, 12.621], [-3.832, 4.098, 12.758], [-0.629, 4.543, 13.893], [-6.414, 10.954, 13.798], [-9.56, 13.689, 13.942], [-3.378, 7.758, 14.038], [-0.009, 2.144, 15.013], [-3.034, 5.228, 15.092], [-5.972, 8.257, 14.882], [-8.965, 11.203, 14.934], [1.967, 4.175, 14.98], [-0.917, 7.116, 15.06], [-3.974, 10.285, 14.93], [-7.05, 13.311, 15.053], [-11.546, 11.72, 16.095], [-2.513, 2.604, 16.173], [-5.521, 5.751, 16.089], [-8.428, 8.785, 16.041], [1.025, 3.259, 17.368], [-1.986, 6.225, 17.419], [-5.027, 9.21, 17.284], [-8.053, 12.197, 17.347], [-1.496, 3.713, 18.42], [-4.514, 6.725, 18.478], [-7.508, 9.727, 18.507], [-10.532, 12.738, 18.404], [0.52, 5.698, 18.606], [-2.525, 8.751, 18.436], [-5.503, 11.728, 18.299], [-8.524, 14.734, 18.49], [-0.94, 1.242, 19.581], [-4.037, 4.206, 19.553], [-7.023, 7.243, 19.532], [-10.029, 10.202, 19.512], [-0.569, 4.654, 20.862], [-3.5, 7.742, 20.813], [-6.446, 10.789, 20.768], [-9.578, 13.715, 20.798], [-3.019, 5.164, 21.884], [-5.939, 8.274, 21.93], [-9.046, 11.281, 21.854], [-0.06, 2.19, 21.992], [-1.089, 7.234, 21.981], [-3.984, 10.313, 21.868], [-6.942, 13.21, 21.881], [1.964, 4.175, 21.873]]}}, {"contact_face": "(10-11)", "contact_strains_percent": [4.2, -1.5], "area_angstrom2": 112.5, "formula": "As49Ga52Pd37Sb32", "electron_barrier_eV": 0.87, "hole_barrier_eV": 0.36, "interface_energy_J_per_m2": 0.78, "rough_electron_barriers_at_the_semiconductors_upper_and_lower_faces_from_the_field_in_its_middle_eV": [0.95, 0.78], "k_mesh": [4, 2, 1], "largest_force_eV_per_angstrom": 0.099, "relaxation_settled": true, "thickest_mixed_layer_angstrom": 0.0, "contact_atoms": 69, "contact_atoms_over_3.6_angstrom_from_the_semiconductors": 39, "structure_from_the_learned_potential": {"lattice_angstrom": [[4.01, 8.019, 0.0], [-12.029, 4.01, 0.0], [1.357, -2.192, 33.187]], "species": ["Pd", "Pd", "Pd", "Pd", "Sb", "Sb", "Sb", "Sb", "Pd", "Pd", "Pd", "Pd", "Sb", "Sb", "Sb", "Sb", "Pd", "Pd", "Pd", "Pd", "Pd", "Ga", "Ga", "Ga", "Ga", "Ga", "Ga", "As", "As", "As", "As", "As", "As", "As", "Ga", "Ga", "Ga", "Ga", "Ga", "Ga", "Ga", "As", "As", "As", "As", "As", "As", "As", "Ga", "Ga", "Ga", "Ga", "Ga", "Ga", "Ga", "As", "As", "As", "As", "As", "As", "As", "Ga", "Ga", "Ga", "Ga", "Ga", "Ga", "Ga", "As", "As", "As", "As", "As", "As", "As", "Ga", "Ga", "Ga", "Ga", "Ga", "Ga", "Ga", "As", "As", "As", "As", "As", "As", "As", "Ga", "Ga", "Ga", "Ga", "Ga", "Ga", "Ga", "As", "As", "As", "As", "As", "As", "As", "Ga", "Ga", "Ga", "Ga", "Ga", "Ga", "Ga", "As", "As", "As", "As", "As", "As", "As", "Ga", "Ga", "Ga", "Ga", "Pd", "Pd", "Pd", "Pd", "Sb", "Sb", "Sb", "Sb", "Pd", "Pd", "Pd", "Pd", "Sb", "Sb", "Sb", "Sb", "Pd", "Pd", "Pd", "Pd", "Sb", "Sb", "Sb", "Sb", "Pd", "Pd", "Pd", "Pd", "Sb", "Sb", "Sb", "Sb", "Pd", "Pd", "Pd", "Pd", "Sb", "Sb", "Sb", "Sb", "Pd", "Pd", "Pd", "Pd", "Sb", "Sb", "Sb", "Sb"], "cartesian_positions_angstrom": [[-5.578, 10.494, -13.9], [2.438, 5.494, -13.775], [-1.598, 4.419, -13.731], [-5.516, 3.368, -13.763], [-4.766, 7.935, -12.761], [-8.755, 7.095, -12.633], [-0.779, 2.046, -12.368], [-0.786, 9.106, -12.325], [-6.375, 5.686, -12.404], [1.62, 7.842, -12.209], [-2.297, 6.779, -12.274], [-10.265, 4.773, -12.194], [-7.824, 3.424, -12.1], [-3.723, 4.318, -11.934], [0.113, 5.614, -11.83], [-7.858, 10.554, -11.886], [-6.787, 8.226, -11.078], [1.16, 3.263, -11.013], [-3.298, 9.166, -10.861], [-2.861, 2.17, -10.384], [-4.482, 6.448, -10.463], [2.191, 6.242, -9.922], [-6.85, 5.79, -9.853], [-9.324, 5.733, -9.843], [-2.041, 6.081, -9.822], [-5.441, 9.976, -9.809], [-5.285, 2.106, -9.65], [1.892, 8.31, -8.683], [-2.042, 3.906, -8.692], [2.004, 4.066, -8.662], [-5.979, 7.891, -8.5], [-1.973, 8.063, -8.433], [-10.016, 3.9, -8.432], [-5.986, 4.037, -8.371], [-0.019, 3.987, -7.213], [3.89, 8.064, -7.171], [-8.053, 8.011, -7.125], [-3.908, 4.064, -7.083], [0.083, 8.029, -7.041], [-8.025, 3.928, -7.003], [-3.979, 7.992, -7.029], [0.006, 2.019, -5.711], [-0.002, 5.978, -5.71], [-8.026, 6.007, -5.682], [-8.046, 10.045, -5.724], [-3.999, 2.034, -5.666], [-3.991, 6.008, -5.635], [-4.015, 9.976, -5.616], [-6.015, 10.024, -4.253], [-10.024, 6.015, -4.253], [-6.015, 2.005, -4.253], [-6.015, 6.015, -4.253], [2.005, 6.015, -4.253], [-2.005, 2.005, -4.253], [-2.005, 6.015, -4.253], [-10.024, 4.01, -2.835], [2.005, 4.01, -2.835], [-6.015, 4.01, -2.835], [-6.015, 8.019, -2.835], [2.005, 8.019, -2.835], [-2.005, 4.01, -2.835], [-2.005, 8.019, -2.835], [-4.01, 8.019, -1.418], [-8.019, 4.01, -1.418], [0.0, 8.019, -1.418], [-4.01, 4.01, -1.418], [-8.019, 8.019, -1.418], [0.0, 0.0, -1.418], [0.0, 4.01, -1.418], [-4.01, 10.024, 0.0], [-8.019, 6.015, 0.0], [-4.01, 2.005, 0.0], [-4.01, 6.015, 0.0], [-8.019, 10.024, 0.0], [0.0, 2.005, 0.0], [0.0, 6.015, 0.0], [-2.005, 6.015, 1.418], [-6.015, 2.005, 1.418], [2.005, 6.015, 1.418], [-2.005, 2.005, 1.418], [-6.015, 6.015, 1.418], [-6.015, 10.024, 1.418], [-10.024, 6.015, 1.418], [-2.005, 8.019, 2.835], [-6.015, 4.01, 2.835], [2.005, 8.019, 2.835], [-2.005, 4.01, 2.835], [-6.015, 8.019, 2.835], [-10.024, 4.01, 2.835], [2.005, 4.01, 2.835], [0.0, 4.01, 4.253], [0.0, 8.019, 4.253], [-8.019, 8.019, 4.253], [0.0, 0.0, 4.253], [-4.01, 4.01, 4.253], [-4.01, 8.019, 4.253], [-8.019, 4.01, 4.253], [0.014, 6.028, 5.707], [-4.066, 1.983, 5.646], [-8.039, 10.032, 5.726], [0.008, 1.995, 5.628], [-3.945, 6.035, 5.666], [-4.091, 10.021, 5.678], [-7.968, 6.015, 5.657], [-9.997, 6.015, 7.007], [-2.023, 1.936, 6.988], [-5.934, 6.11, 7.059], [-2.095, 9.933, 7.061], [-1.976, 6.096, 7.159], [1.989, 6.124, 7.182], [-6.055, 10.046, 7.197], [-5.981, 4.006, 8.34], [-2.086, 3.926, 8.388], [1.992, 3.994, 8.445], [-10.2, 4.128, 8.598], [-5.852, 8.017, 8.636], [-1.965, 8.054, 8.665], [2.017, 8.156, 8.661], [-8.004, 4.381, 9.594], [-0.075, 3.269, 9.598], [-4.075, 3.062, 9.615], [-8.014, 7.841, 9.852], [0.041, 8.52, 10.164], [-0.034, 0.718, 10.204], [-3.91, 7.705, 10.221], [-8.031, 6.014, 11.526], [0.552, 6.152, 11.615], [-3.272, 5.018, 11.661], [-7.415, 10.431, 11.634], [-7.211, 3.449, 11.947], [-0.559, 3.715, 11.991], [-9.358, 8.503, 11.92], [-4.552, 2.58, 12.024], [-4.91, 9.473, 12.269], [-2.076, 1.306, 12.039], [-2.101, 8.33, 12.075], [-5.717, 7.016, 12.016], [-10.554, 5.978, 12.08], [-9.453, 3.896, 13.532], [-1.47, 5.988, 13.466], [2.58, 6.914, 13.403], [-5.456, 4.808, 13.551], [-4.609, 2.496, 14.76], [-4.718, 9.637, 14.882], [-0.678, 3.586, 14.714], [-8.706, 8.496, 14.579], [-2.181, 8.318, 14.896], [-6.111, 7.351, 14.769], [-2.105, 1.237, 14.893], [-10.272, 6.236, 14.913], [0.398, 6.976, 15.147], [-3.635, 5.984, 15.123], [-11.674, 3.92, 15.212], [-7.663, 5.081, 15.184], [-2.774, 3.551, 16.473], [-6.834, 2.59, 16.471], [1.225, 4.607, 16.403], [-6.955, 9.569, 16.471], [-2.024, 8.197, 17.655], [-6.112, 7.224, 17.614], [-2.01, 1.149, 17.673], [-10.111, 6.262, 17.704], [-3.596, 5.949, 17.779], [-7.592, 4.953, 17.871], [0.474, 6.903, 17.91], [-11.522, 3.914, 18.023], [-0.966, 4.613, 18.171], [-4.981, 3.579, 18.106], [-9.052, 9.667, 18.246], [-5.046, 10.676, 18.213]]}, "structure_relaxed_in_r2scan": {"lattice_angstrom": [[4.01, 8.019, 0.0], [-12.029, 4.01, 0.0], [1.381, -2.176, 33.169]], "species": ["Pd", "Pd", "Pd", "Pd", "Sb", "Sb", "Sb", "Sb", "Pd", "Pd", "Pd", "Pd", "Sb", "Sb", "Sb", "Sb", "Pd", "Pd", "Pd", "Pd", "Pd", "Ga", "Ga", "Ga", "Ga", "Ga", "Ga", "As", "As", "As", "As", "As", "As", "As", "Ga", "Ga", "Ga", "Ga", "Ga", "Ga", "Ga", "As", "As", "As", "As", "As", "As", "As", "Ga", "Ga", "Ga", "Ga", "Ga", "Ga", "Ga", "As", "As", "As", "As", "As", "As", "As", "Ga", "Ga", "Ga", "Ga", "Ga", "Ga", "Ga", "As", "As", "As", "As", "As", "As", "As", "Ga", "Ga", "Ga", "Ga", "Ga", "Ga", "Ga", "As", "As", "As", "As", "As", "As", "As", "Ga", "Ga", "Ga", "Ga", "Ga", "Ga", "Ga", "As", "As", "As", "As", "As", "As", "As", "Ga", "Ga", "Ga", "Ga", "Ga", "Ga", "Ga", "As", "As", "As", "As", "As", "As", "As", "Ga", "Ga", "Ga", "Ga", "Pd", "Pd", "Pd", "Pd", "Sb", "Sb", "Sb", "Sb", "Pd", "Pd", "Pd", "Pd", "Sb", "Sb", "Sb", "Sb", "Pd", "Pd", "Pd", "Pd", "Sb", "Sb", "Sb", "Sb", "Pd", "Pd", "Pd", "Pd", "Sb", "Sb", "Sb", "Sb", "Pd", "Pd", "Pd", "Pd", "Sb", "Sb", "Sb", "Sb", "Pd", "Pd", "Pd", "Pd", "Sb", "Sb", "Sb", "Sb"], "cartesian_positions_angstrom": [[-5.614, 10.441, -13.854], [2.413, 5.485, -13.749], [-1.606, 4.412, -13.717], [-5.565, 3.352, -13.756], [-4.737, 7.881, -12.822], [-8.729, 7.123, -12.627], [-0.761, 2.068, -12.36], [-0.803, 9.127, -12.305], [-6.369, 5.69, -12.442], [1.618, 7.907, -12.32], [-2.254, 6.782, -12.26], [-10.28, 4.777, -12.22], [-7.844, 3.475, -12.114], [-3.734, 4.282, -11.962], [0.179, 5.626, -11.906], [-7.899, 10.566, -11.862], [-6.714, 8.264, -11.139], [1.177, 3.268, -11.028], [-3.38, 9.195, -10.949], [-2.896, 2.169, -10.384], [-4.483, 6.439, -10.52], [2.164, 6.257, -9.901], [-6.85, 5.811, -9.865], [-9.324, 5.743, -9.826], [-2.09, 6.122, -9.815], [-5.448, 9.948, -9.744], [-5.372, 2.044, -9.646], [1.892, 8.316, -8.648], [-2.047, 3.921, -8.711], [1.996, 4.067, -8.655], [-5.973, 7.87, -8.481], [-1.921, 8.045, -8.356], [-10.015, 3.893, -8.42], [-5.991, 4.019, -8.391], [-0.033, 3.995, -7.222], [3.883, 8.063, -7.161], [-8.053, 8.02, -7.124], [-3.915, 4.06, -7.103], [0.112, 8.016, -6.997], [-8.012, 3.931, -6.994], [-3.972, 7.986, -7.034], [0.009, 2.029, -5.709], [0.002, 5.964, -5.685], [-8.025, 6.012, -5.677], [-8.047, 10.047, -5.714], [-3.995, 2.043, -5.658], [-3.993, 6.001, -5.636], [-4.014, 9.971, -5.615], [-6.015, 10.024, -4.253], [-10.024, 6.015, -4.253], [-6.015, 2.005, -4.253], [-6.015, 6.015, -4.253], [2.005, 6.015, -4.253], [-2.005, 2.005, -4.253], [-2.005, 6.015, -4.253], [-10.024, 4.01, -2.835], [2.005, 4.01, -2.835], [-6.015, 4.01, -2.835], [-6.015, 8.019, -2.835], [2.005, 8.019, -2.835], [-2.005, 4.01, -2.835], [-2.005, 8.019, -2.835], [-4.01, 8.019, -1.418], [-8.019, 4.01, -1.418], [0.0, 8.019, -1.418], [-4.01, 4.01, -1.418], [-8.019, 8.019, -1.418], [0.0, 0.0, -1.418], [0.0, 4.01, -1.418], [-4.01, 10.024, 0.0], [-8.019, 6.015, 0.0], [-4.01, 2.005, 0.0], [-4.01, 6.015, 0.0], [-8.019, 10.024, 0.0], [0.0, 2.005, 0.0], [0.0, 6.015, 0.0], [-2.005, 6.015, 1.418], [-6.015, 2.005, 1.418], [2.005, 6.015, 1.418], [-2.005, 2.005, 1.418], [-6.015, 6.015, 1.418], [-6.015, 10.024, 1.418], [-10.024, 6.015, 1.418], [-2.005, 8.019, 2.835], [-6.015, 4.01, 2.835], [2.005, 8.019, 2.835], [-2.005, 4.01, 2.835], [-6.015, 8.019, 2.835], [-10.024, 4.01, 2.835], [2.005, 4.01, 2.835], [0.0, 4.01, 4.253], [0.0, 8.019, 4.253], [-8.019, 8.019, 4.253], [0.0, 0.0, 4.253], [-4.01, 4.01, 4.253], [-4.01, 8.019, 4.253], [-8.019, 4.01, 4.253], [0.008, 6.032, 5.706], [-4.058, 1.989, 5.644], [-8.045, 10.038, 5.715], [0.008, 1.998, 5.624], [-3.952, 6.04, 5.665], [-4.099, 10.031, 5.672], [-7.967, 6.013, 5.65], [-9.995, 6.016, 6.999], [-2.018, 1.945, 6.997], [-5.944, 6.118, 7.064], [-2.094, 9.947, 7.04], [-1.982, 6.116, 7.158], [1.987, 6.153, 7.184], [-6.07, 10.054, 7.193], [-5.979, 4.011, 8.331], [-2.085, 3.954, 8.384], [2.015, 4.008, 8.404], [-10.207, 4.141, 8.587], [-5.887, 8.039, 8.615], [-1.973, 8.08, 8.636], [2.031, 8.177, 8.663], [-8.012, 4.341, 9.593], [-0.04, 3.409, 9.583], [-4.075, 3.08, 9.625], [-8.03, 7.915, 9.884], [0.03, 8.515, 10.155], [-0.05, 0.791, 10.244], [-3.919, 7.786, 10.168], [-7.966, 5.998, 11.519], [0.561, 6.079, 11.601], [-3.338, 5.028, 11.684], [-7.42, 10.421, 11.629], [-7.225, 3.399, 11.955], [-0.516, 3.523, 12.008], [-9.338, 8.448, 12.023], [-4.537, 2.551, 12.051], [-4.927, 9.448, 12.287], [-2.109, 1.21, 12.075], [-2.092, 8.283, 12.054], [-5.662, 6.993, 11.994], [-10.473, 5.93, 12.088], [-9.478, 3.879, 13.559], [-1.474, 5.924, 13.399], [2.584, 6.879, 13.408], [-5.522, 4.787, 13.557], [-4.614, 2.489, 14.767], [-4.7, 9.633, 14.885], [-0.69, 3.577, 14.724], [-8.694, 8.512, 14.652], [-2.165, 8.273, 14.877], [-6.061, 7.342, 14.769], [-2.131, 1.192, 14.915], [-10.284, 6.244, 14.882], [0.383, 6.914, 15.119], [-3.615, 5.918, 15.076], [-11.689, 3.909, 15.21], [-7.672, 5.06, 15.2], [-2.772, 3.534, 16.452], [-6.811, 2.593, 16.437], [1.214, 4.574, 16.415], [-6.913, 9.557, 16.467], [-2.032, 8.219, 17.65], [-6.092, 7.21, 17.608], [-2.009, 1.16, 17.695], [-10.094, 6.243, 17.703], [-3.581, 5.948, 17.734], [-7.575, 4.941, 17.882], [0.475, 6.905, 17.912], [-11.508, 3.897, 18.031], [-0.965, 4.61, 18.149], [-4.961, 3.56, 18.067], [-9.046, 9.651, 18.166], [-5.026, 10.658, 18.195]]}}, {"contact_face": "(10-11)", "contact_strains_percent": [2.9, -4.9], "area_angstrom2": 80.4, "formula": "As40Ga43Pd27Sb24", "electron_barrier_eV": 0.82, "hole_barrier_eV": 0.41, "interface_energy_J_per_m2": 0.73, "k_mesh": [4, 4, 1], "largest_force_eV_per_angstrom": 0.065, "relaxation_settled": true, "thickest_mixed_layer_angstrom": 0.0, "contact_atoms": 51, "contact_atoms_over_3.6_angstrom_from_the_semiconductors": 29, "structure_from_the_learned_potential": {"lattice_angstrom": [[4.01, 8.019, 0.0], [-8.019, 4.01, 0.0], [0.537, 2.297, 36.486]], "species": ["Pd", "Pd", "Pd", "Sb", "Pd", "Sb", "Sb", "Pd", "Pd", "Sb", "Sb", "Sb", "Pd", "Pd", "Pd", "Ga", "Ga", "Ga", "Ga", "As", "As", "As", "As", "As", "Ga", "Ga", "Ga", "Ga", "Ga", "As", "As", "As", "As", "As", "Ga", "Ga", "Ga", "Ga", "Ga", "As", "As", "As", "As", "As", "Ga", "Ga", "Ga", "Ga", "Ga", "As", "As", "As", "As", "As", "Ga", "Ga", "Ga", "Ga", "Ga", "As", "As", "As", "As", "As", "Ga", "Ga", "Ga", "Ga", "Ga", "As", "As", "As", "As", "As", "Ga", "Ga", "Ga", "Ga", "Ga", "As", "As", "As", "As", "As", "Ga", "Ga", "Ga", "Ga", "Ga", "As", "As", "As", "As", "As", "Ga", "Ga", "Ga", "Ga", "Pd", "Pd", "Pd", "Pd", "Sb", "Sb", "Pd", "Pd", "Sb", "Sb", "Sb", "Sb", "Pd", "Pd", "Pd", "Sb", "Sb", "Sb", "Pd", "Pd", "Pd", "Sb", "Sb", "Sb", "Pd", "Pd", "Pd", "Sb", "Sb", "Sb", "Pd", "Pd", "Pd", "Sb", "Sb", "Sb"], "cartesian_positions_angstrom": [[-2.701, 2.043, -13.862], [1.312, 3.423, -13.745], [-2.716, 8.812, -13.745], [-3.502, 4.42, -12.703], [2.026, 7.782, -12.368], [-3.426, 10.944, -12.242], [0.527, 5.502, -12.151], [-1.984, 6.611, -12.207], [-6.004, 5.256, -12.152], [-0.53, 2.093, -12.136], [-0.463, 8.87, -12.121], [-4.582, 7.693, -12.0], [-1.566, 4.158, -10.886], [-4.783, 3.04, -10.725], [2.739, 5.833, -10.348], [-2.603, 2.064, -9.784], [-5.323, 5.932, -9.741], [-2.793, 6.094, -9.752], [-2.803, 9.933, -9.634], [2.03, 7.867, -8.812], [-5.951, 8.07, -8.644], [-5.986, 3.974, -8.427], [-2.061, 7.976, -8.414], [-2.007, 4.055, -8.363], [0.093, 7.96, -7.205], [3.891, 8.083, -7.149], [0.109, 4.048, -7.129], [-4.077, 8.027, -7.038], [-4.033, 3.961, -6.955], [-3.99, 1.912, -5.669], [-4.025, 6.015, -5.63], [-4.032, 10.072, -5.685], [0.007, 2.036, -5.697], [0.019, 6.024, -5.685], [2.005, 6.015, -4.253], [-2.005, 2.005, -4.253], [-2.005, 6.015, -4.253], [-2.005, 10.024, -4.253], [-6.015, 6.015, -4.253], [2.005, 8.019, -2.835], [-2.005, 4.01, -2.835], [-2.005, 8.019, -2.835], [-6.015, 4.01, -2.835], [2.005, 4.01, -2.835], [-4.01, 8.019, -1.418], [4.01, 8.019, -1.418], [0.0, 4.01, -1.418], [0.0, 8.019, -1.418], [-4.01, 4.01, -1.418], [-4.01, 10.024, 0.0], [0.0, 2.005, 0.0], [0.0, 6.015, 0.0], [-4.01, 2.005, 0.0], [-4.01, 6.015, 0.0], [-2.005, 6.015, 1.418], [-2.005, 10.024, 1.418], [-6.015, 6.015, 1.418], [2.005, 6.015, 1.418], [-2.005, 2.005, 1.418], [-2.005, 8.019, 2.835], [-6.015, 4.01, 2.835], [2.005, 4.01, 2.835], [2.005, 8.019, 2.835], [-2.005, 4.01, 2.835], [0.0, 4.01, 4.253], [0.0, 8.019, 4.253], [-4.01, 4.01, 4.253], [-4.01, 8.019, 4.253], [0.0, 0.0, 4.253], [0.021, 6.008, 5.669], [-4.005, 2.006, 5.67], [-4.006, 6.02, 5.667], [-4.016, 10.017, 5.673], [-0.029, 2.009, 5.667], [-6.036, 6.052, 7.056], [-2.003, 10.016, 7.079], [-1.986, 6.01, 7.076], [2.014, 5.993, 7.122], [-2.022, 2.018, 7.125], [-6.047, 4.043, 8.431], [-1.967, 8.005, 8.5], [1.965, 8.004, 8.533], [-2.008, 4.038, 8.531], [-6.0, 7.992, 8.563], [-4.012, 12.016, 9.86], [-4.089, 4.063, 9.858], [-3.934, 7.918, 9.933], [-0.003, 4.075, 9.981], [-0.017, 7.944, 10.008], [-3.982, 9.987, 11.244], [-3.99, 2.068, 11.251], [-0.008, 1.964, 11.385], [-3.9, 5.946, 11.442], [-0.136, 5.988, 11.563], [-2.057, 2.879, 12.566], [-1.974, 10.212, 12.598], [-5.96, 6.413, 12.694], [2.07, 6.216, 12.708], [-2.108, 5.402, 13.144], [2.902, 8.564, 13.483], [-6.439, 4.204, 13.98], [-5.698, 8.454, 14.469], [-3.138, 7.491, 14.617], [0.722, 8.86, 14.845], [-1.761, 9.796, 15.042], [-1.751, 3.213, 15.056], [-0.178, 5.462, 15.104], [0.782, 2.351, 15.213], [-4.125, 4.33, 15.13], [-4.333, 10.661, 15.298], [-4.871, 6.524, 16.558], [-1.25, 0.912, 16.61], [-1.057, 7.63, 16.574], [2.276, 4.537, 18.001], [-1.784, 9.887, 17.873], [-1.82, 3.206, 17.89], [-4.335, 10.878, 18.15], [-4.364, 4.183, 18.009], [-0.272, 5.432, 17.959], [1.097, 7.749, 18.396], [-6.881, 5.16, 18.293], [-2.808, 6.456, 18.315], [0.377, 3.349, 19.636], [-3.578, 8.737, 19.68], [-3.636, 2.0, 19.626], [-4.369, 10.956, 20.995], [-4.366, 4.221, 20.921], [-0.31, 5.555, 20.966], [-6.874, 5.2, 21.128], [-2.868, 6.51, 21.068], [1.067, 7.884, 21.277], [-1.42, 2.08, 21.386], [-5.442, 7.514, 21.363], [-1.433, 8.876, 21.422]]}, "structure_relaxed_in_r2scan": {"lattice_angstrom": [[4.01, 8.019, 0.0], [-8.019, 4.01, 0.0], [0.577, 2.271, 36.434]], "species": ["Pd", "Pd", "Pd", "Sb", "Pd", "Sb", "Sb", "Pd", "Pd", "Sb", "Sb", "Sb", "Pd", "Pd", "Pd", "Ga", "Ga", "Ga", "Ga", "As", "As", "As", "As", "As", "Ga", "Ga", "Ga", "Ga", "Ga", "As", "As", "As", "As", "As", "Ga", "Ga", "Ga", "Ga", "Ga", "As", "As", "As", "As", "As", "Ga", "Ga", "Ga", "Ga", "Ga", "As", "As", "As", "As", "As", "Ga", "Ga", "Ga", "Ga", "Ga", "As", "As", "As", "As", "As", "Ga", "Ga", "Ga", "Ga", "Ga", "As", "As", "As", "As", "As", "Ga", "Ga", "Ga", "Ga", "Ga", "As", "As", "As", "As", "As", "Ga", "Ga", "Ga", "Ga", "Ga", "As", "As", "As", "As", "As", "Ga", "Ga", "Ga", "Ga", "Pd", "Pd", "Pd", "Pd", "Sb", "Sb", "Pd", "Pd", "Sb", "Sb", "Sb", "Sb", "Pd", "Pd", "Pd", "Sb", "Sb", "Sb", "Pd", "Pd", "Pd", "Sb", "Sb", "Sb", "Pd", "Pd", "Pd", "Sb", "Sb", "Sb", "Pd", "Pd", "Pd", "Sb", "Sb", "Sb"], "cartesian_positions_angstrom": [[-2.718, 2.064, -13.862], [1.289, 3.421, -13.743], [-2.728, 8.834, -13.71], [-3.553, 4.424, -12.732], [2.021, 7.718, -12.44], [-3.421, 10.933, -12.179], [0.502, 5.458, -12.099], [-1.993, 6.585, -12.286], [-6.041, 5.249, -12.175], [-0.554, 2.078, -12.141], [-0.462, 8.853, -12.124], [-4.603, 7.704, -11.987], [-1.661, 4.126, -10.915], [-4.729, 3.046, -10.741], [2.748, 5.841, -10.326], [-2.593, 2.08, -9.702], [-5.354, 5.917, -9.765], [-2.808, 6.095, -9.78], [-2.77, 9.958, -9.614], [2.026, 7.873, -8.785], [-5.968, 8.069, -8.657], [-5.988, 3.982, -8.413], [-2.054, 7.978, -8.429], [-1.978, 4.086, -8.34], [0.095, 7.958, -7.192], [3.879, 8.087, -7.139], [0.122, 4.042, -7.117], [-4.086, 8.028, -7.052], [-4.023, 3.963, -6.968], [-3.99, 1.916, -5.671], [-4.025, 6.019, -5.636], [-4.029, 10.071, -5.684], [0.012, 2.036, -5.681], [0.016, 6.022, -5.674], [2.005, 6.015, -4.253], [-2.005, 2.005, -4.253], [-2.005, 6.015, -4.253], [-2.005, 10.024, -4.253], [-6.015, 6.015, -4.253], [2.005, 8.019, -2.835], [-2.005, 4.01, -2.835], [-2.005, 8.019, -2.835], [-6.015, 4.01, -2.835], [2.005, 4.01, -2.835], [-4.01, 8.019, -1.418], [4.01, 8.019, -1.418], [0.0, 4.01, -1.418], [0.0, 8.019, -1.418], [-4.01, 4.01, -1.418], [-4.01, 10.024, 0.0], [0.0, 2.005, 0.0], [0.0, 6.015, 0.0], [-4.01, 2.005, 0.0], [-4.01, 6.015, 0.0], [-2.005, 6.015, 1.418], [-2.005, 10.024, 1.418], [-6.015, 6.015, 1.418], [2.005, 6.015, 1.418], [-2.005, 2.005, 1.418], [-2.005, 8.019, 2.835], [-6.015, 4.01, 2.835], [2.005, 4.01, 2.835], [2.005, 8.019, 2.835], [-2.005, 4.01, 2.835], [0.0, 4.01, 4.253], [0.0, 8.019, 4.253], [-4.01, 4.01, 4.253], [-4.01, 8.019, 4.253], [0.0, 0.0, 4.253], [0.02, 6.009, 5.673], [-4.004, 2.005, 5.675], [-4.007, 6.022, 5.668], [-4.016, 10.018, 5.676], [-0.027, 2.009, 5.672], [-6.033, 6.054, 7.057], [-2.004, 10.009, 7.077], [-1.988, 6.013, 7.074], [2.014, 5.993, 7.122], [-2.02, 2.008, 7.127], [-6.047, 4.038, 8.423], [-1.962, 8.007, 8.505], [1.972, 8.0, 8.544], [-2.015, 4.038, 8.523], [-6.005, 7.994, 8.563], [-3.995, 12.027, 9.872], [-4.095, 4.081, 9.852], [-3.94, 7.925, 9.939], [-0.016, 4.089, 9.981], [-0.014, 7.934, 10.02], [-3.956, 9.998, 11.253], [-3.985, 2.083, 11.236], [-0.005, 1.972, 11.374], [-3.894, 5.948, 11.436], [-0.104, 5.99, 11.568], [-2.062, 2.846, 12.587], [-1.941, 10.098, 12.641], [-5.958, 6.397, 12.685], [2.102, 6.254, 12.729], [-2.09, 5.399, 13.139], [2.913, 8.608, 13.521], [-6.439, 4.177, 13.962], [-5.708, 8.452, 14.498], [-3.152, 7.49, 14.625], [0.664, 8.783, 14.792], [-1.777, 9.826, 15.1], [-1.778, 3.22, 15.1], [-0.193, 5.492, 15.096], [0.77, 2.349, 15.169], [-4.123, 4.38, 15.073], [-4.35, 10.663, 15.304], [-4.915, 6.504, 16.553], [-1.297, 0.856, 16.531], [-1.073, 7.651, 16.582], [2.283, 4.551, 17.978], [-1.782, 9.918, 17.876], [-1.817, 3.154, 17.882], [-4.343, 10.924, 18.217], [-4.339, 4.195, 18.024], [-0.297, 5.406, 17.904], [1.073, 7.754, 18.371], [-6.879, 5.181, 18.26], [-2.815, 6.464, 18.266], [0.388, 3.357, 19.594], [-3.557, 8.734, 19.628], [-3.619, 1.991, 19.606], [-4.344, 10.941, 21.028], [-4.354, 4.189, 20.942], [-0.272, 5.544, 20.974], [-6.851, 5.219, 21.124], [-2.844, 6.502, 21.003], [1.047, 7.926, 21.371], [-1.413, 2.101, 21.311], [-5.427, 7.537, 21.276], [-1.444, 8.916, 21.354]]}}, {"contact_face": "(10-10)", "contact_strains_percent": [6.6, -2.4], "area_angstrom2": 96.5, "formula": "As42Ga48Pd41Sb32", "electron_barrier_eV": 0.72, "hole_barrier_eV": 0.51, "interface_energy_J_per_m2": 0.72, "rough_electron_barriers_at_the_semiconductors_upper_and_lower_faces_from_the_field_in_its_middle_eV": [0.64, 0.79], "k_mesh": [4, 2, 1], "largest_force_eV_per_angstrom": 0.057, "relaxation_settled": true, "thickest_mixed_layer_angstrom": 0.0, "contact_atoms": 73, "contact_atoms_over_3.6_angstrom_from_the_semiconductors": 48, "structure_from_the_learned_potential": {"lattice_angstrom": [[8.019, 0.0, 0.0], [0.0, 12.029, 0.0], [-2.444, -1.654, 36.567]], "species": ["Sb", "Sb", "Sb", "Sb", "Sb", "Sb", "Sb", "Sb", "Pd", "Pd", "Pd", "Pd", "Pd", "Pd", "Pd", "Pd", "Pd", "Ga", "Ga", "Ga", "Ga", "Ga", "Ga", "As", "As", "As", "As", "As", "As", "Ga", "Ga", "Ga", "Ga", "Ga", "Ga", "As", "As", "As", "As", "As", "As", "Ga", "Ga", "Ga", "Ga", "Ga", "Ga", "As", "As", "As", "As", "As", "As", "Ga", "Ga", "Ga", "Ga", "Ga", "Ga", "As", "As", "As", "As", "As", "As", "Ga", "Ga", "Ga", "Ga", "Ga", "Ga", "As", "As", "As", "As", "As", "As", "Ga", "Ga", "Ga", "Ga", "Ga", "Ga", "As", "As", "As", "As", "As", "As", "Ga", "Ga", "Ga", "Ga", "Ga", "Ga", "As", "As", "As", "As", "As", "As", "Ga", "Ga", "Ga", "Ga", "Ga", "Ga", "Pd", "Pd", "Pd", "Pd", "Pd", "Pd", "Pd", "Pd", "Sb", "Sb", "Sb", "Sb", "Sb", "Sb", "Sb", "Sb", "Pd", "Pd", "Pd", "Pd", "Pd", "Pd", "Pd", "Pd", "Sb", "Sb", "Sb", "Sb", "Sb", "Sb", "Sb", "Sb", "Pd", "Pd", "Pd", "Pd", "Pd", "Pd", "Pd", "Pd", "Sb", "Sb", "Sb", "Sb", "Sb", "Sb", "Sb", "Sb", "Pd", "Pd", "Pd", "Pd", "Pd", "Pd", "Pd", "Pd"], "cartesian_positions_angstrom": [[8.012, 7.856, -13.746], [8.015, 1.723, -13.76], [4.005, 1.791, -13.758], [4.003, 7.883, -13.444], [1.956, 4.639, -12.595], [6.05, 4.621, -12.593], [5.867, 10.776, -12.432], [2.158, 10.787, -12.431], [0.01, 9.425, -11.582], [8.003, 6.261, -11.576], [4.009, 5.965, -11.514], [-0.005, 0.345, -11.517], [8.02, 3.138, -11.467], [3.998, 3.172, -11.456], [4.016, 0.46, -11.445], [5.46, 8.31, -11.128], [2.588, 8.325, -11.114], [6.014, 1.888, -10.379], [1.999, 1.88, -10.376], [1.945, 6.045, -9.947], [6.055, 6.039, -9.935], [6.637, 10.01, -9.594], [1.386, 10.018, -9.589], [2.015, 3.912, -8.677], [6.015, 3.907, -8.672], [6.033, 0.083, -8.565], [1.994, 0.087, -8.558], [2.025, 7.978, -8.397], [5.997, 7.978, -8.392], [0.006, 3.982, -7.205], [4.013, 3.977, -7.193], [4.014, 12.032, -7.124], [8.021, 0.085, -7.08], [0.001, 7.98, -6.984], [4.009, 8.021, -6.974], [4.01, 2.006, -5.7], [4.01, 5.958, -5.682], [4.01, 10.057, -5.654], [8.019, 2.053, -5.665], [8.021, 5.942, -5.674], [8.02, 10.058, -5.678], [6.015, 10.024, -4.253], [6.015, 2.005, -4.253], [6.015, 6.015, -4.253], [2.005, 10.024, -4.253], [2.005, 2.005, -4.253], [2.005, 6.015, -4.253], [6.015, 0.0, -2.835], [6.015, 4.01, -2.835], [6.015, 8.019, -2.835], [2.005, 12.029, -2.835], [2.005, 4.01, -2.835], [2.005, 8.019, -2.835], [0.0, 8.019, -1.418], [0.0, 0.0, -1.418], [0.0, 4.01, -1.418], [4.01, 8.019, -1.418], [4.01, 0.0, -1.418], [4.01, 4.01, -1.418], [0.0, 10.024, 0.0], [0.0, 2.005, 0.0], [0.0, 6.015, 0.0], [4.01, 10.024, 0.0], [4.01, 2.005, 0.0], [4.01, 6.015, 0.0], [2.005, 6.015, 1.418], [2.005, 10.024, 1.418], [2.005, 2.005, 1.418], [6.015, 6.015, 1.418], [6.015, 10.024, 1.418], [6.015, 2.005, 1.418], [2.005, 8.019, 2.835], [2.005, 12.029, 2.835], [2.005, 4.01, 2.835], [6.015, 8.019, 2.835], [6.015, 12.029, 2.835], [6.015, 4.01, 2.835], [4.01, 4.01, 4.253], [4.01, 8.019, 4.253], [4.01, 0.0, 4.253], [8.019, 4.01, 4.253], [8.019, 8.019, 4.253], [8.019, 0.0, 4.253], [4.036, 6.02, 5.715], [4.006, 10.008, 5.672], [4.006, 2.022, 5.647], [8.041, 6.01, 5.698], [8.021, 10.013, 5.644], [8.002, 2.011, 5.686], [6.035, 10.035, 7.054], [2.02, 2.007, 7.06], [1.98, 9.997, 7.069], [5.973, 2.023, 7.09], [2.029, 6.026, 7.141], [6.056, 6.028, 7.153], [2.139, 12.016, 8.415], [6.062, -0.002, 8.472], [1.892, 3.986, 8.576], [5.849, 4.012, 8.592], [1.783, 8.016, 8.578], [6.018, 8.077, 8.602], [0.126, 0.256, 9.709], [3.862, 8.648, 9.686], [4.1, 11.605, 9.897], [7.832, 3.288, 9.918], [3.758, 3.384, 10.14], [7.774, 8.798, 10.347], [1.68, 4.495, 11.231], [5.822, 4.489, 11.213], [1.842, 7.584, 11.221], [5.642, 7.569, 11.265], [4.947, 1.601, 11.325], [0.834, 10.692, 11.522], [0.572, 1.722, 11.675], [3.669, 9.91, 11.75], [7.733, 6.155, 12.264], [3.721, 5.94, 12.303], [2.903, 0.367, 12.428], [6.795, 11.989, 12.46], [5.551, 9.017, 13.495], [5.594, 3.175, 13.532], [1.602, 8.97, 13.519], [1.542, 3.29, 13.614], [3.61, 7.554, 14.756], [3.542, 1.684, 14.724], [7.587, 7.565, 14.708], [7.559, 1.585, 14.577], [3.627, 4.647, 14.758], [3.54, 10.621, 14.593], [7.575, 4.684, 14.767], [7.548, 10.554, 14.613], [5.594, 6.137, 15.94], [5.552, 0.106, 15.831], [1.576, 6.127, 15.923], [1.534, 0.083, 15.816], [3.568, 9.156, 16.983], [3.577, 3.15, 17.066], [7.577, 9.102, 17.001], [7.571, 3.089, 17.005], [1.578, 7.638, 18.221], [1.57, 1.608, 18.159], [5.556, 7.633, 18.243], [5.575, 1.613, 18.18], [1.534, 4.62, 18.234], [1.555, 10.632, 18.145], [5.593, 4.635, 18.265], [5.583, 10.616, 18.158], [3.555, 6.122, 19.443], [3.572, 0.071, 19.319], [7.588, 6.158, 19.445], [7.579, 0.081, 19.32], [1.564, 9.173, 20.504], [1.558, 3.123, 20.531], [5.568, 9.119, 20.545], [5.574, 3.157, 20.543], [7.634, 7.691, 21.764], [7.561, 1.568, 21.61], [3.507, 7.682, 21.756], [3.581, 1.57, 21.608], [7.594, 4.636, 21.789], [7.583, 10.627, 21.686], [3.541, 4.625, 21.792], [3.556, 10.629, 21.69]]}, "structure_relaxed_in_r2scan": {"lattice_angstrom": [[8.019, 0.0, 0.0], [0.0, 12.029, 0.0], [-2.458, -1.653, 36.562]], "species": ["Sb", "Sb", "Sb", "Sb", "Sb", "Sb", "Sb", "Sb", "Pd", "Pd", "Pd", "Pd", "Pd", "Pd", "Pd", "Pd", "Pd", "Ga", "Ga", "Ga", "Ga", "Ga", "Ga", "As", "As", "As", "As", "As", "As", "Ga", "Ga", "Ga", "Ga", "Ga", "Ga", "As", "As", "As", "As", "As", "As", "Ga", "Ga", "Ga", "Ga", "Ga", "Ga", "As", "As", "As", "As", "As", "As", "Ga", "Ga", "Ga", "Ga", "Ga", "Ga", "As", "As", "As", "As", "As", "As", "Ga", "Ga", "Ga", "Ga", "Ga", "Ga", "As", "As", "As", "As", "As", "As", "Ga", "Ga", "Ga", "Ga", "Ga", "Ga", "As", "As", "As", "As", "As", "As", "Ga", "Ga", "Ga", "Ga", "Ga", "Ga", "As", "As", "As", "As", "As", "As", "Ga", "Ga", "Ga", "Ga", "Ga", "Ga", "Pd", "Pd", "Pd", "Pd", "Pd", "Pd", "Pd", "Pd", "Sb", "Sb", "Sb", "Sb", "Sb", "Sb", "Sb", "Sb", "Pd", "Pd", "Pd", "Pd", "Pd", "Pd", "Pd", "Pd", "Sb", "Sb", "Sb", "Sb", "Sb", "Sb", "Sb", "Sb", "Pd", "Pd", "Pd", "Pd", "Pd", "Pd", "Pd", "Pd", "Sb", "Sb", "Sb", "Sb", "Sb", "Sb", "Sb", "Sb", "Pd", "Pd", "Pd", "Pd", "Pd", "Pd", "Pd", "Pd"], "cartesian_positions_angstrom": [[8.03, 7.909, -13.691], [8.03, 1.712, -13.736], [4.023, 1.817, -13.737], [4.019, 7.949, -13.442], [1.988, 4.558, -12.586], [6.031, 4.561, -12.596], [5.9, 10.792, -12.469], [2.129, 10.793, -12.466], [0.002, 9.436, -11.533], [8.015, 6.154, -11.662], [4.007, 5.982, -11.58], [0.008, 0.348, -11.508], [8.018, 3.136, -11.439], [4.016, 3.161, -11.396], [4.02, 0.411, -11.499], [5.44, 8.345, -11.124], [2.596, 8.362, -11.122], [6.035, 1.871, -10.349], [2.0, 1.882, -10.35], [1.951, 6.04, -9.982], [6.063, 6.031, -9.98], [6.612, 10.017, -9.571], [1.404, 10.022, -9.571], [2.007, 3.926, -8.659], [6.002, 3.919, -8.66], [6.024, 0.092, -8.534], [1.99, 0.098, -8.537], [2.046, 7.963, -8.403], [5.972, 7.96, -8.402], [-0.002, 3.996, -7.205], [4.005, 3.99, -7.188], [4.008, 12.036, -7.113], [8.018, 0.087, -7.068], [-0.0, 7.986, -7.024], [4.009, 8.003, -6.978], [4.009, 2.015, -5.692], [4.009, 5.955, -5.663], [4.009, 10.05, -5.658], [8.019, 2.062, -5.659], [8.019, 5.957, -5.677], [8.019, 10.053, -5.681], [6.015, 10.024, -4.253], [6.015, 2.005, -4.253], [6.015, 6.015, -4.253], [2.005, 10.024, -4.253], [2.005, 2.005, -4.253], [2.005, 6.015, -4.253], [6.015, 0.0, -2.835], [6.015, 4.01, -2.835], [6.015, 8.019, -2.835], [2.005, 12.029, -2.835], [2.005, 4.01, -2.835], [2.005, 8.019, -2.835], [0.0, 8.019, -1.418], [0.0, 0.0, -1.418], [0.0, 4.01, -1.418], [4.01, 8.019, -1.418], [4.01, 0.0, -1.418], [4.01, 4.01, -1.418], [0.0, 10.024, 0.0], [0.0, 2.005, 0.0], [0.0, 6.015, 0.0], [4.01, 10.024, 0.0], [4.01, 2.005, 0.0], [4.01, 6.015, 0.0], [2.005, 6.015, 1.418], [2.005, 10.024, 1.418], [2.005, 2.005, 1.418], [6.015, 6.015, 1.418], [6.015, 10.024, 1.418], [6.015, 2.005, 1.418], [2.005, 8.019, 2.835], [2.005, 12.029, 2.835], [2.005, 4.01, 2.835], [6.015, 8.019, 2.835], [6.015, 12.029, 2.835], [6.015, 4.01, 2.835], [4.01, 4.01, 4.253], [4.01, 8.019, 4.253], [4.01, 0.0, 4.253], [8.019, 4.01, 4.253], [8.019, 8.019, 4.253], [8.019, 0.0, 4.253], [4.022, 6.02, 5.709], [4.002, 10.005, 5.668], [4.002, 2.023, 5.649], [8.03, 6.007, 5.691], [8.021, 10.013, 5.645], [7.996, 2.013, 5.685], [6.028, 10.013, 7.054], [2.011, 2.015, 7.066], [1.983, 9.986, 7.074], [5.968, 2.017, 7.101], [2.012, 6.008, 7.137], [6.042, 6.006, 7.144], [2.14, 12.017, 8.4], [6.05, -0.023, 8.46], [1.879, 3.995, 8.58], [5.858, 4.006, 8.59], [1.772, 7.999, 8.564], [6.007, 8.047, 8.58], [0.112, 0.221, 9.704], [3.86, 8.602, 9.685], [4.09, 11.69, 9.913], [7.836, 3.258, 9.919], [3.789, 3.433, 10.116], [7.796, 8.8, 10.25], [1.668, 4.491, 11.251], [5.853, 4.492, 11.224], [1.845, 7.617, 11.248], [5.646, 7.606, 11.291], [4.942, 1.646, 11.369], [0.855, 10.646, 11.505], [0.646, 1.688, 11.642], [3.674, 9.919, 11.707], [7.731, 6.154, 12.264], [3.72, 5.94, 12.277], [2.928, 0.369, 12.429], [6.852, 12.002, 12.482], [5.546, 9.076, 13.509], [5.597, 3.203, 13.563], [1.601, 8.977, 13.554], [1.552, 3.244, 13.62], [3.606, 7.576, 14.783], [3.553, 1.664, 14.751], [7.571, 7.565, 14.706], [7.548, 1.6, 14.639], [3.611, 4.668, 14.748], [3.515, 10.628, 14.615], [7.596, 4.685, 14.773], [7.552, 10.59, 14.673], [5.595, 6.116, 15.938], [5.545, 0.087, 15.835], [1.586, 6.111, 15.924], [1.532, 0.109, 15.818], [3.577, 9.158, 17.0], [3.576, 3.176, 17.063], [7.57, 9.055, 17.011], [7.575, 3.104, 17.028], [1.598, 7.618, 18.22], [1.573, 1.603, 18.19], [5.565, 7.615, 18.258], [5.561, 1.604, 18.164], [1.544, 4.613, 18.265], [1.538, 10.629, 18.136], [5.611, 4.624, 18.263], [5.591, 10.602, 18.168], [3.57, 6.097, 19.454], [3.575, 0.056, 19.319], [7.603, 6.129, 19.452], [7.572, 0.083, 19.331], [1.566, 9.18, 20.48], [1.556, 3.146, 20.572], [5.572, 9.132, 20.556], [5.575, 3.164, 20.555], [7.646, 7.68, 21.709], [7.56, 1.582, 21.601], [3.503, 7.671, 21.707], [3.586, 1.581, 21.587], [7.59, 4.642, 21.859], [7.602, 10.63, 21.676], [3.551, 4.635, 21.85], [3.549, 10.628, 21.676]]}}], "notes_on_the_results": {"notes": ["the search could add or remove atoms at the chemical potentials given, as if from a reservoir, and the interface energy includes what that gained; had the two crystals been their only source, with pure elements left over, the same cells would give 1.16 J/m², or less if those elements reacted in turn", "the calculated gap is 0.2 to 0.4 eV narrower than the measured one"]}, "run_times": ["structure search with the learned potential PET-MAD, 4 runs (134 to 170 atoms): 544 to 1,030 s each on 16 vCPUs (AMD EPYC, Intel Xeon).", "r²SCAN relaxation in our DFT code, 4 runs (134 to 170 atoms): 242 to 365 s each on 16 vCPUs (Intel Xeon).", "r²SCAN single point in our DFT code (165 atoms): 606 s on 60 vCPUs (AMD EPYC).", "r²SCAN single point in our DFT code, 3 runs (134 to 170 atoms): 105 to 174 s each on 60 vCPUs (AMD EPYC)."]}